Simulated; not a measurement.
{"formula": "La4O4Se2S", "space_group": "Amm2", "property": "Seebeck coefficient against doping and temperature", "of": {"carriers": "electrons"}, "method": {"name": "Boltzmann equation at a constant relaxation time, on HSE06's bands with spin–orbit coupling, as our own script fitted them to its levels and r²SCAN's", "program": "The DFT code and BoltzTraP2 26.3.1", "known_error": "In our only tests with gaps over 1 eV in r²SCAN, on three oxides and TiCoSb, whose gaps reach 2.2 eV, it fell short of all 14 measured coefficients, typically by a third."}, "notes": ["BoltzTraP2 interpolated the bands from 591 k-points that symmetry leaves distinct, and misses further points near the edges by about 1 meV.", "Each mass is that of one parabolic band with as many electrons and the same conductivity or Seebeck coefficient.", "While one sign of carrier conducts, the coefficient depends on how the relaxation time changes with energy, and not on its length. The second set of values has scattering in proportion to the density of states, which in doped crystals missed measurements by more, nearly always falling short, and sometimes had the wrong sign.", "Doping only moves the Fermi level in the static crystal's bands, which is crude at 10²¹ per cm³. Phonon drag and polarons are left out, and whether the crystal can be so doped or so heated isn't calculated.", "The remaining notes are on the crystal's structure and ground state.", "The gap in r²SCAN is typically 20 to 30% too narrow, by our tests."], "caution": "Some of these results are doubtful; see the notes after them.", "structure": {"cell": {"a": 8.497, "b": 4.082, "c": 13.141}, "sites": [["La", "2a", 0, 0, 0], ["La", "2b", 0.5, 0, 0.0249], ["La", "4c", 0.2326, 0, 0.6913], ["O", "2a", 0, 0, 0.5889], ["O", "2b", 0.5, 0, 0.6232], ["O", "4c", 0.2415, 0, 0.0948], ["Se", "4c", 0.3543, 0, 0.3633], ["S", "2a", 0, 0, 0.3149]], "relaxed_in": "r²SCAN", "starting_structure": "a calculated one, made by putting other elements into a structure from the Materials Project or the Crystallography Open Database and relaxing it with the learned potential PET-OMat"}, "values": {"net_doping_per_cm3": [1e+18, 1e+19, 1e+20, 1e+21], "seebeck_coefficient_microvolt_per_K": {"300 K": [-468, -275, -121, -37], "600 K": [-584, -388, -207, -71], "900 K": [-648, -451, -260, -96]}, "seebeck_coefficient_with_scattering_by_density_of_states_microvolt_per_K": {"300 K": [-399, -208, -58, -18], "600 K": [-501, -306, -131, -47], "900 K": [-570, -373, -189, -75]}, "seebeck_coefficient_by_axis_microvolt_per_K": {"a": {"300 K": [-470, -278, -124, -38], "600 K": [-589, -392, -211, -73], "900 K": [-652, -455, -264, -98]}, "b": {"300 K": [-456, -262, -104, -11], "600 K": [-554, -358, -174, -21], "900 K": [-604, -407, -214, -34]}, "c": {"300 K": [-437, -242, -67, 34], "600 K": [-505, -307, -112, 63], "900 K": [-543, -345, -146, 50]}}, "conductivity_over_relaxation_time_1e18_per_ohm_m_s": {"300 K": [0.079, 0.79, 7.3, 57], "600 K": [0.071, 0.71, 6.8, 56], "900 K": [0.065, 0.65, 6.3, 54]}, "conductivity_over_relaxation_time_by_axis_1e18_per_ohm_m_s": {"a": {"300 K": [0.21, 2.1, 20, 170], "600 K": [0.19, 1.9, 19, 160], "900 K": [0.18, 1.8, 18, 160]}, "b": {"300 K": [0.017, 0.17, 1.4, 6.2], "600 K": [0.013, 0.13, 1.1, 5.5], "900 K": [0.01, 0.1, 0.92, 4.8]}, "c": {"300 K": [0.0099, 0.095, 0.66, 0.35], "600 K": [0.0058, 0.056, 0.42, 0.42], "900 K": [0.0034, 0.033, 0.27, 0.44]}}, "fermi_level_above_the_conduction_band_bottom_eV": {"300 K": [-0.07, -0.01, 0.08, 0.3], "600 K": [-0.21, -0.09, 0.05, 0.29], "900 K": [-0.38, -0.2, 0.0, 0.28]}, "conductivity_mass_in_electron_masses": {"300 K": [0.36, 0.36, 0.38, 0.49], "600 K": [0.4, 0.4, 0.41, 0.5], "900 K": [0.43, 0.43, 0.45, 0.52]}, "seebeck_mass_in_electron_masses": {"300 K": [0.82, 0.84, 0.98, 1.2], "600 K": [1.0, 1.0, 1.1, 1.2], "900 K": [1.1, 1.1, 1.1, 1.1]}, "highest_power_factor_over_relaxation_time_1e10_W_per_m_K2_s": {"300 K": 12, "600 K": 35, "900 K": 58}, "doping_at_that_power_factor_per_cm3": {"300 K": 3e+20, "600 K": 4e+20, "900 K": 4e+20}, "seebeck_coefficient_at_that_power_factor_microvolt_per_K": {"300 K": -80, "600 K": -126, "900 K": -149}, "with_a_coefficient_of_at_least_100_microvolt_per_K": {"highest_power_factor_over_relaxation_time_1e10_W_per_m_K2_s": {"300 K": 11}, "doping_at_that_power_factor_per_cm3": {"300 K": 2e+20}, "seebeck_coefficient_at_that_power_factor_microvolt_per_K": {"300 K": -101}}, "gap_of_these_bands_eV": 2.5}, "ground_state": {"method": "r²SCAN", "program": "dft", "energy_above_hull_meV_per_atom": 2, "magnetic_order": "none"}, "notes_on_the_results": {"notes": ["The bands are r²SCAN's, corrected by a fit to HSE06's own levels at 41 k-points. Near the edges the fit misses a point that is left out of it by about 7 meV, on average.", "The bands have a gap of 2.50 eV, against a gap of 1.92 eV in r²SCAN with spin–orbit coupling. HSE06 places f bands only roughly, so these results would be unreliable if the narrow f bands of La lay near a band edge, which this calculation doesn't tell.", "Within 0.3 eV of their bottom, the conduction bands have minima at the zone-boundary point k = (0.5, 0, 0) (one valley). Here k is in the reciprocal axes of the conventional cell. Near the valence band's top the fit misses one of HSE06's own levels by 26 meV. Valleys with a barrier of under 15 meV between them count as one.", "The values without an axis are for grains of all orientations side by side. It can conduct under 5% as well along b and along c as it does at best, so the coefficient there is of little use.", "The highest power factor is sought among the dopings of 10¹⁷ to 10²¹ per cm³ that give the coefficient the carriers' own sign, and leave the Fermi level within 0.5 eV of the gap. At 300 K its coefficient is under 100 μV/K in size, so the carriers' own conduction of heat would leave a poor thermoelectric."]}, "run_times": {"this_property": ["r²SCAN+SOC single point with band energies, 10 runs (11 atoms, 48 k-points): from 15 s (bands at 11 k-points) to 96 s (bands at 125 k-points) on 16 vCPUs, summing to 7.4 min.", "Gaussian-process model of a hybrid's correction to the bands, 3 runs: 3 to 4 s each on 4 vCPUs (AMD EPYC), summing to 11 s.", "HSE06+SOC single point with band energies, 2 runs (11 atoms, 24 k-points, light settings): 1.9 min (bands at 18 k-points) and 1.9 min (bands at 12 k-points) on 16 vCPUs (AMD EPYC).", "BoltzTraP2, band interpolation and Boltzmann transport (11 atoms, 12 bands, 591 irreducible k-points): 15 s on 4 vCPUs (AMD EPYC).", "BoltzTraP2, band interpolation and search for valleys (11 atoms, 12 bands, 591 irreducible k-points): 13 s on 4 vCPUs (AMD EPYC).", "Together these used 3.0 vCPU-hours."]}}